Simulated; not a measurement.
{"formula": "RbTiCl4", "space_group": "C2/c", "property": "relaxed structure and formation energy", "method": {"name": "r²SCAN+U+rVV10 (U = 1.4 eV on Ti)", "program": "dft", "known_error": "On oxides and halides with a U in our tests, it missed measured formation enthalpies by 0.03 eV per atom and volumes by 2% on average. Its competing phases and elements may have used any of our builds. Put on one zero, their energies agreed within 0.13 meV per atom in nine of ten, but about one magnetic run in fifty ended in another state."}, "notes": ["The hull is built from a list of measured and predicted phases of these elements, in the same method. Most of those were relaxed by a learned potential and then loosely by DFT, which in a few left the potential's cell as it was.", "The energies of the metals with a U, and of O₂, F₂ and Cl₂, each have a shift that is fitted to measured formation enthalpies.", "A label such as Cl1 counts that element's sites, in the structure's order.", "The formation energy is relative to bcc Rb, Ti's fitted energy and Cl₂'s fitted energy.", "Our list of phases has no other structure of this formula, so none was compared.", "In our tests on five chlorides and bromides, the gap in r²SCAN with a U was up to 1.5 eV too narrow.", "r²SCAN+U+rVV10 can choose the wrong magnetic order, or give one to a crystal that really has none.", "A U can give moments to a compound with one d electron that really has none, as it does the metal SrVO₃, and VO₂, whose ions really pair."], "caution": "Some of these results are doubtful; see the notes after them.", "values": {"formation_energy_eV_per_atom": -2.011, "energy_above_hull_meV_per_atom": 59, "band_gap_eV": 1.52, "gap_is_direct": false, "least_direct_gap_eV": 1.59, "density_g_per_cm3": 2.56, "volume_Å3_per_atom": 29.72, "magnetic_order": "ferromagnetic", "kind_of_order_is_decided_in_this_method": false, "net_moment_μB_per_formula_unit": 1.0, "dimensions_of_bonding": 3, "is_polar": false, "nearest_neighbours_Å": {"Ti–Cl": 2.34, "Rb–Cl": 3.16}, "neighbours": {"Rb": "6 Cl (2 at 3.16, 2 at 3.25 and 2 at 3.56 Å) [2 more Cl at 4.14 Å]", "Ti": "6 Cl (2 at 2.34, 2 at 2.50 and 2 at 2.52 Å) [TiCl₆ octahedron, angles 85 to 94°]", "Cl1": "2 Ti at 2.50 and 2.52 Å (95° apart) and 1 Rb at 3.56 Å", "Cl2": "1 Ti at 2.34 Å and 2 Rb at 3.16 and 3.25 Å"}, "shortest_distances_of_other_pairs_Å": {"Ti–Ti": 3.71}, "lowest_mixture_of_other_formulas": [{"formula": "Rb3Ti2Cl9", "space_group": "Cmc2_1", "share_of_atoms": 0.583, "formation_energy_eV_per_atom": -2.116, "structure_is_by_analogy": true}, {"formula": "RbTi2Cl7", "space_group": "P2_1/m", "share_of_atoms": 0.417, "formation_energy_eV_per_atom": -2.006, "structure_is_by_analogy": true}], "energy_above_that_mixture_meV_per_atom": 59}, "structure": {"cell": {"a": 9.697, "b": 13.61, "c": 6.311, "beta": 121.08}, "sites": [["Rb", "4e", 0, 0.1642, 0.25], ["Ti", "4e", 0, 0.5714, 0.25], ["Cl", "8f", 0.1676, 0.4397, 0.2105], ["Cl", "8f", 0.167, 0.3115, 0.724]], "relaxed_in": "r²SCAN+U+rVV10 (U = 1.4 eV on Ti)", "before_relaxation": {"source": "a calculated one from the Alexandria database", "space_group": "C2/c", "cell": {"a": 9.68, "b": 14.993, "c": 6.208, "beta": 109.95}, "sites": [["Rb", "4e", 0, 0.2195, 0.25], ["Ti", "4e", 0, 0.5557, 0.25], ["Cl", "8f", 0.1508, 0.4396, 0.1647], ["Cl", "8f", 0.1639, 0.333, 0.7041]]}}, "notes_on_the_results": {"notes": ["DFT reaches this structure both by itself and after a learned potential has taken the relaxation's first steps. No distortion of lower symmetry was looked for, except any that an order of spins or orbitals brings, so the crystal may be unstable against one.", "The crystal's relaxation moved far from the starting structure.", "Through its 6 Cl, Ti shares edges with 2 Ti. That count leaves out Rb.", "The magnetic order is undecided, since the lowest states are too close to rank with confidence.", "The gap depends on the order: in r²SCAN+U+rVV10 and on the same k-points, another state, with opposed spins and no net moment, has a gap that is 0.06 eV wider.", "Occupations of the d shells' natural orbitals, out of 1 for each spin, with U = 1.4 eV on Ti: Ti, majority 0.99, 0.28, 0.22, 0.11, 0.10 and minority 0.24, 0.20, 0.10, 0.08, 0.06.", "The electrons with a U may settle in several states, and this is the lowest that a search found in this cell.", "The band gap is indirect, from the zone-boundary point k = (0, 1, 0) to Γ. Both edges of the gap belong to the majority spin. The least direct gap within one spin lies at a point near k = (0, 0.6, 0). Here k is in the reciprocal axes of the conventional cell."]}, "run_times": {"relaxation_and_ground_state": ["The learned potential PET-MAD, first guess at the structure, which DFT may not use (12 atoms): 14 s on 4 vCPUs (AMD EPYC).", "r²SCAN+U+rVV10 single point, 11 runs (12 atoms, spin-polarised): from 14 s (24 k-points, light settings) to 32 s (24 k-points) on 4 vCPUs (Intel Xeon), summing to 4.0 min.", "r²SCAN+U+rVV10 single point, 18 runs (spin-polarised): from 7 s (24 atoms, 12 k-points, light settings) to 95 s (24 atoms, 64 k-points) on 16 vCPUs, summing to 6.3 min.", "r²SCAN+U+rVV10 search for the lowest filling of the orbitals, 3 runs (12 atoms, spin-polarised, light settings): from 25 s to 10 min (both of those: 12 k-points) on 4 vCPUs (Intel Xeon), summing to 18 min.", "r²SCAN+U+rVV10 relaxation, 3 runs (12 atoms, spin-polarised): from 10 s (24 k-points, 2 steps) to 29 s (24 k-points, 8 steps) on 16 vCPUs (Intel Xeon), summing to 65 s.", "r²SCAN+U+rVV10 single point (12 atoms, 24 k-points, light settings): 30 s on 4 vCPUs (Intel Xeon).", "r²SCAN+U+rVV10 single point with band energies, 3 runs (12 atoms, 128 k-points, spin-polarised): from 20 s (bands at 21 k-points) to 67 s (bands at 90 k-points) on 16 vCPUs (Intel Xeon), summing to 1.9 min.", "Together these used 4.0 vCPU-hours."]}}